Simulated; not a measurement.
{"material": "amorphous Al₀.₇Hf₀.₃O₁.₂N₀.₃ on monolayer MoS₂", "family": "amorphous insulators on monolayer channels", "design": {"channel": "MoS2", "host": "Al", "guest": "Hf", "share": 0.3, "nitrogen": 0.2}, "what": "one cell of amorphous Al₀.₇Hf₀.₃O₁.₂N₀.₃", "formula": "Al32Hf14N14O55", "method": "Quenched from the melt with the learned potential PET-MAD, which also gave the vibrations, and relaxed with its cell in r²SCAN (our DFT code). The gap with vibrations is from one snapshot, so its difference from the gap at rest is noisy. A gap is at Γ. It passes over one filled level for every 20 anions, and up to as many empty ones that are spread over fewer than ten atoms. Our DFT code is version 0.2.0, and VASP is version 6.6.1, in our patched build r10. PET-MAD gives forces in two ways, as the gradient of its energy and by a quicker direct prediction, which needn't agree with it. This cell was quenched with the gradient, and the glasses in the method's own check against measurements with the direct forces. The optical permittivity is from r²SCAN in VASP.", "check_against_measurements": {"summary": "This method failed its check, against 20 barriers for holes by photoemission on MoS₂ and WS₂ of one or more layers. A change of insulator was 1.31 eV off (root mean square), where 0.5 was allowed and predicting no change gives 1.28. The values were 1.0 eV off, and the worst, one each of TiO₂ and ZnO, 2.5 eV. Three changes of channel on silica were 0.95 eV off, against 0.57. Six conduction edges by internal photoemission were from 0.4 eV too low to 1.4 eV too high. These figures are from before hydrogen was tethered to the anions in the melt. The channel's gap, which the barrier for electrons subtracts, is unchecked, as are the density, the permittivity and the bonds.", "properties": {}}, "caveats": ["By our own rule, a cell is partly crystallised if its cations' strongest Bragg peak is over half a perfect crystal's. Glassy ones have 0.15 to 0.4 of it, and some lie between.", "The hybrid's gaps of these glasses can miss those of real films by about 2 eV either way. Silica's is 9.9 eV against a measured 8.9 (Afanas'ev and Stesmans, 2000)."], "quench_ps": 14.1, "partly_crystallised": false, "density_g_cm3": 5.322, "optical_permittivity_zz": 3.494, "gap_ev": {"r2scan": 3.484, "hse06": 4.369, "dielectric_dependent_pbe0": 5.425, "dielectric_dependent_pbe0_with_vibrations": 5.28}, "cations": {"Al": {"anions_around": 4.281, "median_bond_angstrom": 1.811}, "Hf": {"anions_around": 6.214, "median_bond_angstrom": 2.154}}, "largest_force_left_ev_angstrom": 0.049, "structure_from_learned_potential": {"lattice_angstrom": [[11.135, 0.0, 0.0], [0.0, 11.135, 0.0], [0.0, 0.0, 11.135]], "sites_fractional": [["N", 0.4005, 0.265, 0.0255], ["O", 0.5732, 0.1914, 0.3394], ["O", 0.6876, 0.8699, 0.8472], ["O", 0.144, 0.2611, 0.1068], ["Al", 0.7125, 0.0246, 0.8878], ["Al", 0.1622, 0.1864, 0.7101], ["Al", 0.892, 0.2169, 0.7913], ["Al", 0.2555, 0.4352, 0.7609], ["O", 0.3238, 0.1962, 0.306], ["Hf", 0.8059, 0.7416, 0.7411], ["O", 0.3996, 0.6147, 0.0617], ["Al", 0.0832, 0.3147, 0.9629], ["Hf", 0.5728, 0.9355, 0.5729], ["O", 0.5915, 0.3172, 0.5511], ["Al", 0.8219, 0.3853, 0.3178], ["Hf", 0.7333, 0.8051, 0.026], ["Al", 0.5733, 0.3401, 0.3981], ["O", 0.7311, 0.6814, 0.3696], ["O", 0.0038, 0.4116, 0.5785], ["Al", 0.7771, 0.8335, 0.341], ["O", 0.663, 0.0955, 0.5671], ["Al", 0.6738, 0.5396, 0.9944], ["O", 0.8053, 0.9854, 0.0097], ["Al", 0.0336, 0.2302, 0.2261], ["O", 0.2233, 0.9426, 0.3751], ["O", 0.4901, 0.9375, 0.724], ["Al", 0.2273, 0.7511, 0.1406], ["Hf", 0.3459, 0.5297, 0.307], ["O", 0.216, 0.4777, 0.4252], ["O", 0.3272, 0.4793, 0.8954], ["N", 0.9344, 0.2484, 0.9431], ["O", 0.165, 0.3086, 0.8139], ["O", 0.5571, 0.441, 0.9805], ["Al", 0.0584, 0.4727, 0.4389], ["O", 0.2588, 0.067, 0.7393], ["O", 0.0749, 0.4698, 0.98], ["N", 0.5531, 0.8429, 0.0403], ["O", 0.6795, 0.7882, 0.6158], ["O", 0.2319, 0.6858, 0.2947], ["Al", 0.4423, 0.0912, 0.3329], ["Al", 0.7495, 0.0927, 0.4213], ["Al", 0.3205, 0.6414, 0.9144], ["O", 0.2501, 0.7796, 0.5166], ["Hf", 0.1014, 0.8122, 0.3796], ["N", 0.5198, 0.5403, 0.6453], ["O", 0.8184, 0.2991, 0.6531], ["O", 0.3704, 0.9332, 0.9347], ["N", 0.6689, 0.442, 0.3182], ["Al", 0.505, 0.8655, 0.8692], ["O", 0.7494, 0.1416, 0.7912], ["Al", 0.4086, 0.6562, 0.6774], ["Al", 0.8327, 0.3095, 0.0529], ["Hf", 0.5512, 0.2475, 0.941], ["O", 0.6504, 0.6405, 0.1211], ["N", 0.4883, 0.6607, 0.304], ["O", 0.6855, 0.2406, 0.0769], ["O", 0.1191, 0.9739, 0.9592], ["O", 0.5707, 0.0699, 0.9384], ["Al", 0.4222, 0.9588, 0.0841], ["Al", 0.9577, 0.9947, 0.6224], ["O", 0.9183, 0.7373, 0.0073], ["Hf", 0.6253, 0.6332, 0.5368], ["O", 0.9186, 0.7957, 0.3991], ["Al", 0.486, 0.3828, 0.65], ["O", 0.8931, 0.0603, 0.4917], ["O", 0.182, 0.8494, 0.7612], ["N", 0.2534, 0.5943, 0.7077], ["O", 0.7337, 0.6519, 0.8965], ["Hf", 0.9604, 0.2337, 0.5176], ["O", 0.81, 0.2583, 0.4175], ["N", 0.0041, 0.1448, 0.6879], ["O", 0.4228, 0.3941, 0.4035], ["Al", 0.6391, 0.5912, 0.2726], ["Al", 0.4914, 0.7221, 0.1336], ["O", 0.2814, 0.0519, 0.1221], ["O", 0.3231, 0.4257, 0.1743], ["Al", 0.1298, 0.9981, 0.1235], ["O", 0.4322, 0.7215, 0.824], ["N", 0.8045, 0.5964, 0.5931], ["O", 0.7622, 0.0879, 0.2542], ["O", 0.8727, 0.4589, 0.8057], ["Al", 0.8851, 0.6418, 0.4513], ["Al", 0.2952, 0.2144, 0.1373], ["Hf", 0.2594, 0.2974, 0.445], ["Al", 0.6713, 0.2238, 0.6624], ["Al", 0.2432, 0.965, 0.8562], ["Al", 0.4003, 0.4373, 0.0319], ["O", 0.8058, 0.4672, 0.0369], ["O", 0.3265, 0.3499, 0.6388], ["N", 0.0774, 0.2949, 0.3803], ["Hf", 0.0556, 0.8048, 0.9134], ["Al", 0.8678, 0.4562, 0.6542], ["O", 0.05, 0.6413, 0.4904], ["N", 0.0065, 0.0725, 0.1947], ["Al", 0.6319, 0.1454, 0.1927], ["N", 0.1918, 0.716, 0.9861], ["N", 0.9894, 0.6807, 0.7805], ["O", 0.6884, 0.936, 0.4135], ["O", 0.5532, 0.2863, 0.762], ["O", 0.2017, 0.1571, 0.5477], ["Al", 0.8635, 0.0102, 0.1587], ["Hf", 0.2514, 0.9756, 0.5626], ["O", 0.8017, 0.8602, 0.1914], ["O", 0.1107, 0.8482, 0.1892], ["O", 0.3668, 0.8315, 0.1821], ["Hf", 0.3782, 0.8073, 0.3855], ["O", 0.9181, 0.5068, 0.3651], ["O", 0.8899, 0.8973, 0.7218], ["Hf", 0.1255, 0.7064, 0.6566], ["Hf", 0.9366, 0.5582, 0.9318], ["O", 0.9003, 0.3176, 0.1968], ["O", 0.0767, 0.911, 0.5528], ["O", 0.4702, 0.7517, 0.5435], ["O", 0.5056, 0.0466, 0.1914], ["N", 0.4273, 0.98, 0.4571]]}, "structure_after_r2scan": {"lattice_angstrom": [[11.237, -0.166, 0.17], [-0.166, 11.223, -0.025], [0.17, -0.025, 10.986]], "sites_fractional": [["N", 0.3999, 0.2592, 0.0159], ["O", 0.5625, 0.1977, 0.335], ["O", 0.6903, 0.8697, 0.8473], ["O", 0.1421, 0.2599, 0.1011], ["Al", 0.7085, 0.0241, 0.8893], ["Al", 0.1606, 0.1847, 0.7101], ["Al", 0.8868, 0.2178, 0.7895], ["Al", 0.2574, 0.4342, 0.7612], ["O", 0.3213, 0.1955, 0.3072], ["Hf", 0.8065, 0.7423, 0.7382], ["O", 0.3936, 0.608, 0.0752], ["Al", 0.0789, 0.3158, 0.9611], ["Hf", 0.5753, 0.9329, 0.5735], ["O", 0.5897, 0.3196, 0.5471], ["Al", 0.8215, 0.3873, 0.3176], ["Hf", 0.7329, 0.8059, 0.0252], ["Al", 0.5676, 0.3444, 0.3933], ["O", 0.7344, 0.6799, 0.3675], ["O", 0.0022, 0.4169, 0.5783], ["Al", 0.7839, 0.8308, 0.3424], ["O", 0.6603, 0.0978, 0.5625], ["Al", 0.6746, 0.5393, 0.994], ["O", 0.8029, 0.988, 0.0081], ["Al", 0.0306, 0.2306, 0.2238], ["O", 0.2338, 0.9428, 0.3731], ["O", 0.4982, 0.9376, 0.7304], ["Al", 0.2288, 0.7546, 0.1448], ["Hf", 0.3436, 0.5312, 0.2932], ["O", 0.2167, 0.481, 0.4196], ["O", 0.3278, 0.4775, 0.8972], ["N", 0.9298, 0.2507, 0.9415], ["O", 0.1638, 0.3085, 0.8124], ["O", 0.5574, 0.4403, 0.9808], ["Al", 0.0599, 0.4742, 0.4351], ["O", 0.254, 0.0678, 0.7428], ["O", 0.0695, 0.47, 0.9767], ["N", 0.5531, 0.8393, 0.0396], ["O", 0.6772, 0.7848, 0.6187], ["O", 0.2322, 0.6863, 0.2957], ["Al", 0.4352, 0.0907, 0.3348], ["Al", 0.7536, 0.0909, 0.4206], ["Al", 0.3198, 0.6359, 0.9229], ["O", 0.2489, 0.7837, 0.5199], ["Hf", 0.1046, 0.8157, 0.3828], ["N", 0.5215, 0.5405, 0.6503], ["O", 0.8163, 0.3007, 0.6522], ["O", 0.3703, 0.928, 0.9361], ["N", 0.6718, 0.4455, 0.3181], ["Al", 0.5058, 0.8601, 0.8726], ["O", 0.7434, 0.142, 0.7901], ["Al", 0.4107, 0.6537, 0.6803], ["Al", 0.8295, 0.3127, 0.054], ["Hf", 0.554, 0.2442, 0.9401], ["O", 0.6494, 0.6422, 0.119], ["N", 0.4897, 0.6604, 0.3045], ["O", 0.6826, 0.2437, 0.079], ["O", 0.1209, 0.9689, 0.9625], ["O", 0.5698, 0.0676, 0.9493], ["Al", 0.4245, 0.9604, 0.0832], ["Al", 0.9588, 0.9988, 0.6166], ["O", 0.9177, 0.7349, 0.0127], ["Hf", 0.6273, 0.6326, 0.5373], ["O", 0.9223, 0.7936, 0.3981], ["Al", 0.4882, 0.3828, 0.6524], ["O", 0.8938, 0.0634, 0.4884], ["O", 0.1868, 0.8468, 0.7604], ["N", 0.2546, 0.5912, 0.7084], ["O", 0.7346, 0.6531, 0.8955], ["Hf", 0.9571, 0.2384, 0.5161], ["O", 0.811, 0.2584, 0.4158], ["N", 0.002, 0.1482, 0.685], ["O", 0.422, 0.4027, 0.3955], ["Al", 0.6396, 0.5921, 0.2716], ["Al", 0.4905, 0.721, 0.1364], ["O", 0.2811, 0.0544, 0.1223], ["O", 0.3214, 0.4075, 0.1723], ["Al", 0.1304, 0.9993, 0.1275], ["O", 0.4322, 0.7167, 0.8296], ["N", 0.8043, 0.5969, 0.5924], ["O", 0.757, 0.0898, 0.2532], ["O", 0.8629, 0.4603, 0.8078], ["Al", 0.8891, 0.6408, 0.4487], ["Al", 0.293, 0.2186, 0.1363], ["Hf", 0.2608, 0.3023, 0.4422], ["Al", 0.6688, 0.2259, 0.6572], ["Al", 0.2468, 0.9626, 0.8581], ["Al", 0.4012, 0.4282, 0.0279], ["O", 0.8018, 0.4688, 0.0415], ["O", 0.3305, 0.3526, 0.6378], ["N", 0.0782, 0.2979, 0.3787], ["Hf", 0.0605, 0.7989, 0.9199], ["Al", 0.8656, 0.4588, 0.6544], ["O", 0.0515, 0.6434, 0.49], ["N", 0.0043, 0.0714, 0.1973], ["Al", 0.6287, 0.1445, 0.194], ["N", 0.1928, 0.7122, 0.991], ["N", 0.9903, 0.6812, 0.7827], ["O", 0.6966, 0.9317, 0.4178], ["O", 0.5536, 0.2849, 0.7605], ["O", 0.2106, 0.1598, 0.548], ["Al", 0.8607, 0.0135, 0.1568], ["Hf", 0.2537, 0.9791, 0.5634], ["O", 0.8017, 0.8629, 0.1908], ["O", 0.1133, 0.8497, 0.193], ["O", 0.3687, 0.8315, 0.183], ["Hf", 0.3794, 0.8064, 0.3879], ["O", 0.922, 0.507, 0.3627], ["O", 0.8899, 0.8958, 0.7113], ["Hf", 0.1314, 0.7005, 0.6582], ["Hf", 0.9347, 0.5577, 0.9319], ["O", 0.9012, 0.3179, 0.1953], ["O", 0.0795, 0.9216, 0.5472], ["O", 0.4697, 0.7493, 0.5457], ["O", 0.504, 0.0428, 0.195], ["N", 0.4302, 0.9782, 0.4623]]}, "run_times": ["r²SCAN and HSE06 on the channel in our DFT code, 2 runs (3 to 12 atoms): 8 to 30 s each on 16 vCPUs (AMD EPYC, Intel Xeon).", "melt and quench of the film with PET-MAD, 16 runs (144 atoms): 1,880 to 2,794 s each on 4 vCPUs (AMD EPYC).", "relaxation of the sheet on the film with PET-MAD and D3, 16 runs (180 atoms): 492 to 664 s each on 4 vCPUs (AMD EPYC).", "r²SCAN+rVV10 relaxation of the stack in our DFT code, 16 runs (180 atoms): 69 to 248 s each on 16 vCPUs (AMD EPYC, Intel Xeon).", "melt, quench and vibrations of the glass with PET-MAD, on its energy's gradient, 6 runs (115 atoms): 2,411 to 4,238 s each on 4 vCPUs (AMD EPYC, Intel Xeon).", "r²SCAN relaxation of the glass in our DFT code, 6 runs (115 atoms): 141 to 398 s each on 16 vCPUs (AMD EPYC, Intel Xeon).", "levels of the glass in our DFT code, once with HSE06 and twice with dielectric-dependent PBE0, 6 runs (115 atoms): 273 to 461 s each on 16 vCPUs (AMD EPYC)."]}